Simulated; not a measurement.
{"formula": "AgCo2F12", "space_group": "P-1", "property": "a calculation that gave no result", "of": {"calculation": "a fit to the energies of spin orders", "settings": {"transition": "Curie"}}, "method": {"name": "a fit to the energies of spin orders, for the crystal as relaxed in r²SCAN+U+rVV10 (U = 2.3 eV on Co)", "program": "The DFT code for the ground state"}, "notes": ["The remaining notes are on the crystal's structure and ground state.", "r²SCAN+U+rVV10 can choose the wrong magnetic order, or give one to a crystal that really has none."], "caution": "The crystal's structure or ground state is in some doubt; see the notes after the results.", "structure": {"cell": {"a": 4.77, "b": 5.219, "c": 8.527, "alpha": 75.63, "beta": 89.27, "gamma": 62.56}, "sites": [["Ag", "1a", 0, 0, 0], ["Co", "2i", 0.2184, 0.5237, 0.7142], ["F", "2i", 0.1845, 0.2503, 0.2796], ["F", "2i", 0.1989, 0.2536, 0.9435], ["F", "2i", 0.1975, 0.261, 0.6302], ["F", "2i", 0.28, 0.741, 0.8748], ["F", "2i", 0.2974, 0.7469, 0.5526], ["F", "2i", 0.3514, 0.7173, 0.2037]], "relaxed_in": "r²SCAN+U+rVV10 (U = 2.3 eV on Co)", "starting_structure": "a guess, made by putting other elements into another crystal's structure, and relaxing or resizing it with learned potentials"}, "ground_state": {"method": "r²SCAN+U+rVV10", "program": "dft", "energy_above_hull_meV_per_atom": 49, "magnetic_order": "ferrimagnetic", "kind_of_order_is_decided_in_this_method": false}, "notes_on_the_results": {"notes": ["The calculation in r²SCAN+U+rVV10 (U = 2.3 eV on Co) gave no ordering temperature. The couplings were to be fitted to the energies of collinear orders. 15 runs were made, in cells of up to 30 atoms, of which 10 are left out, for moments that changed their sizes or directions. The k-meshes have 54 to 108 points. That leaves too few to fix the couplings, so there are no values. Spins that turn over or change size with their order don't follow a Heisenberg model.", "The remaining notes are on the crystal's structure and ground state.", "The magnetic order is undecided, since the lowest states are too close to rank with confidence.", "The gap depends on the order: in r²SCAN+U+rVV10 and on the same k-points, another state, with opposed spins and no net moment, has a gap that is 0.07 eV wider.", "The crystal has moments on Ag, which has no U, and in our tests on such compounds the gap in r²SCAN+U+rVV10 was typically a third of HSE06's."]}, "run_times": {"this_calculation": ["r²SCAN+U+rVV10 single point, 15 runs (spin-polarised): from 13 s (15 atoms, 108 k-points) to 28 s (30 atoms, 60 k-points) on 16 vCPUs (AMD EPYC), summing to 4.8 min."]}}